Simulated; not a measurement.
{"formula": "Al2CrS4", "space_group": "P-1", "property": "Bader charges", "method": {"name": "r²SCAN, with Bader's analysis of the density", "program": "our DFT code", "known_error": "In our tests on over 100 crystals, our DFT code's and VASP's mean charges of an element differed by 0.01 e in the median, and by about 0.3 e at most, in perchlorates, where our DFT code's match a calculation with all the electrons."}, "notes": ["A Bader charge is not an oxidation state: in a salt it's usually smaller, and in an alloy it also counts how the atoms share the space.", "Our own script averages the atoms' charges, and gives any maximum of the density on a bond between two like atoms of a non-metal or metalloid to those atoms.", "The remaining notes are on the crystal's structure and ground state.", "r²SCAN can choose the wrong magnetic order, or give one to a crystal that really has none."], "caution": "The crystal's structure or ground state is in some doubt; see the notes after the results.", "structure": {"cell": {"a": 3.529, "b": 5.975, "c": 6.686, "alpha": 64.12, "beta": 78.97, "gamma": 88.15}, "sites": [["Al", "2i", 0.2506, 0.2504, 0.4719], ["Cr", "1a", 0, 0, 0], ["S", "2i", 0.1648, 0.8117, 0.7391], ["S", "2i", 0.3313, 0.6956, 0.2869]], "relaxed_in": "r²SCAN", "starting_structure": "a calculated one from the Alexandria database"}, "values": {"mean_charges_e": {"Al": 2.37, "Cr": 1.24, "S": -1.5}, "mean_basin_volumes_Å3": {"Al": 4.6, "Cr": 11.8, "S": 25.8}}, "ground_state": {"method": "r²SCAN", "program": "our DFT code", "energy_above_hull_meV_per_atom": 45, "magnetic_order": "antiferromagnetic"}, "notes_on_the_results": {"notes": ["The remaining notes are on the crystal's structure and ground state.", "The crystal's relaxation began in space group C2/m with 7 atoms in the primitive cell, and didn't keep that symmetry.", "Another structure of this formula, one from the Materials Project in space group Imma, lies 11 meV per atom below the crystal.", "Against the structure on which the magnetic orders were first compared, the lowest one's relaxation strains the crystal by up to 6.0% and shifts atoms by up to 0.12 Å.", "Without a U, the gap in r²SCAN of a compound with moments on an open d shell can be several times too narrow."]}, "run_times": {"this_property": ["Our DFT code, r²SCAN single point with Bader charges (14 atoms, 180 k-points, spin-polarised): 15 s on 16 vCPUs (AMD EPYC)."]}}